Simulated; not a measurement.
{"formula": "Na15SnGe8P", "space_group": "Cmcm", "property": "effective masses", "method": {"name": "r²SCAN without spin–orbit coupling or phonons, as the bare bands' conductivity masses, averaged over each edge's carriers at 300 K", "program": "The DFT code and BoltzTraP2 26.3.1", "known_error": "In our tests against HSE06 with spin–orbit coupling, r²SCAN's mean masses were 8% off for the electrons of 12 semiconductors and 13% off for the holes of nine, which were mostly too light."}, "notes": ["A carrier's mass is the harmonic mean over directions.", "The distance to the next band is the least at one k-point, among the states within 0.1 eV of the edge.", "Spin–orbit coupling on its heavy atoms can change the masses markedly.", "Coordinates of k are in the reciprocal axes of the conventional cell."], "caution": "The crystal's structure or ground state is in some doubt; see the notes after the results.", "structure": {"cell": {"a": 17.419, "b": 12.832, "c": 11.144}, "sites": [["Na", "4c", 0, 0.431, 0.25], ["Na", "8f", 0, 0.2507, 0.5035], ["Na", "8g", 0.0831, 0.8529, 0.25], ["Na", "8g", 0.0933, 0.1035, 0.25], ["Na", "16h", 0.1314, 0.4126, 0.6169], ["Na", "16h", 0.1886, 0.1322, 0.5029], ["Sn", "4a", 0, 0, 0], ["Ge", "8g", 0.2461, 0.7429, 0.25], ["Ge", "8g", 0.2494, 0.9452, 0.25], ["Ge", "16h", 0.1471, 0.3369, 0.1369], ["P", "4c", 0, 0.655, 0.25]], "relaxed_in": "r²SCAN", "starting_structure": "a calculated one from the Materials Project"}, "values": {"electron_mass_mₑ": 0.16, "electron_masses_by_direction_mₑ": {"along c": 0.1, "along a": 0.14, "along b": 0.46}, "electron_density_of_states_mass_mₑ": 0.18, "effective_density_of_conduction_states_at_300_K_per_cm3": 1.9e+18, "conduction_bottom_at": "zone-boundary point k = (1, 0, 0)", "distance_to_the_next_conduction_band_eV": 0.06, "hole_mass_mₑ": 0.31, "hole_masses_by_direction_mₑ": {"along c": 0.11, "along a": 2.4, "along b": 3.2}, "hole_density_of_states_mass_mₑ": 0.72, "effective_density_of_valence_states_at_300_K_per_cm3": 1.5e+19, "valence_top_at": "zone-boundary point k = (1, 0, 0)", "distance_to_the_next_valence_band_eV": 0.52}, "ground_state": {"method": "r²SCAN", "program": "dft", "energy_above_hull_meV_per_atom": 0, "magnetic_order": "none"}, "notes_on_the_results": {"notes": ["The remaining notes are on the crystal's structure and ground state.", "The ground state's band edges weren't searched for again with spin–orbit coupling, so its gap with that may be too wide.", "In r²SCAN, a gap as narrow as this crystal's is often half the real one, or less."]}, "run_times": {"this_property": ["r²SCAN single point with band energies, 6 runs (50 atoms, 3×3×3 k-mesh): from 28 s (bands at 14 k-points) to 11 min (bands at 251 k-points) on 16 vCPUs (Intel Xeon), summing to 31 min.", "BoltzTraP2, band interpolation and Boltzmann transport (50 atoms, 4 bands, 571 irreducible k-points): 4 s on 4 vCPUs (AMD EPYC).", "Together these used 8.3 vCPU-hours."]}}